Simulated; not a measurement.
{"formula": "Tl3PbIn3Br8", "space_group": "R-3m", "property": "spin–orbit splittings at the band edges", "method": {"name": "r²SCAN with spin–orbit coupling", "program": "dft", "known_error": "In our tests on 11 semiconductors with no atom heavier than tellurium, r²SCAN's split-off energies were typically 5% under the measured ones (in Carrier and Wei, arXiv:cond-mat/0403409), while its gaps are usually too narrow, and its spin splittings have had only one test against measurement (Sakano et al., arXiv:1205.3005)."}, "notes": ["The bands, and so the gap, were made self-consistent with spin–orbit coupling, with no atom moved.", "The crystal has an inversion, which with time reversal keeps every level twofold, so no band's spins are split.", "The remaining notes are on the crystal's structure and ground state.", "With spin–orbit coupling a gap in r²SCAN+rVV10 is usually too narrow, so it needn't be nearer the real one than the gap without."], "caution": "The crystal's structure or ground state is in some doubt; see the notes after the results.", "values": {"r²SCAN_gap_without_the_coupling_eV": 1.86, "r²SCAN_gap_with_the_coupling_eV": 1.72, "valence_top_at": "Γ", "conduction_bottom_at": "Γ", "valence_spin_splitting_meV": 0, "valence_spin_splitting_coefficient_α_eV_Å": 0, "conduction_spin_splitting_meV": 0, "conduction_spin_splitting_coefficient_α_eV_Å": 0}, "structure": {"cell": {"a": 9.26, "c": 22.836}, "sites": [["Tl", "9d", 0.5, 0, 0.5], ["Pb", "3a", 0, 0, 0], ["In", "9e", 0.5, 0, 0], ["Br", "6c", 0, 0, 0.2508], ["Br", "18h", 0.1555, 0.8445, 0.077]], "relaxed_in": "r²SCAN+rVV10", "starting_structure": "a calculated one from the Alexandria database"}, "ground_state": {"method": "r²SCAN+rVV10", "program": "dft", "energy_above_hull_meV_per_atom": 68, "magnetic_order": "none"}, "notes_on_the_results": {"notes": ["Without the coupling, the valence edge at Γ has three levels within 11 meV. With it, the second pair of levels there lies under 1 meV lower than the first, and the third 18 meV lower. The closest fit to one threefold level has a split-off energy of 13 meV. That doesn't count as a value, since unrelated levels can fit so small an energy by chance.", "Without the coupling, the conduction edge isn't a threefold level that lies clear of the other bands, so it gets no split-off energy.", "The remaining notes are on the crystal's structure and ground state.", "Spin–orbit coupling narrows the gap in r²SCAN+rVV10 little, if at all. In our tests on such compounds of Pb, Bi or Po, that gap was typically 20 to 30% narrower than HSE06's, which may itself be too wide."]}, "run_times": {"this_property": ["r²SCAN single point, 2 runs (15 atoms): 12 s (16 k-points) and 13 s (4×4×4 k-mesh) on 4 vCPUs (Intel Xeon).", "r²SCAN single point with band energies (15 atoms, 16 k-points, bands at 30 k-points): 11 s on 16 vCPUs (Intel Xeon).", "r²SCAN single point with band energies (15 atoms, 16 k-points, bands at 3 k-points): 13 s on 4 vCPUs (Intel Xeon).", "r²SCAN+SOC single point with band energies (15 atoms, 16 k-points, with a search for the band edges over many further k-points): 16 s on 16 vCPUs (Intel Xeon).", "Together these used 9.7 vCPU-minutes."]}}